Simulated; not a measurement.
{"formula": "SrPd2Sb2", "space_group": "P4/nmm", "property": "optical response and colour of a metal", "method": {"name": "r²SCAN", "program": "dft", "known_error": "In our tests on 21 metals, its reflectance near 633 nm missed the measured one by 4 percentage points in the median, but by 19 to 28 in copper, TiN and AuAl₂, and in an earlier test by 38 in VN."}, "notes": ["The spectrum is that of independent particles, without local fields or spin–orbit coupling. The free electrons' damping isn't calculated, but taken as 0.1 eV. The transitions between bands are smeared by 0.1 eV, and their lifetimes, which would smooth peaks and dips, are left out.", "A reflectance is a flat surface's at normal incidence, and the colour is that of its mirror reflection in daylight. They and ε are means over polarisations. The film is free-standing and has that mean ε, and the sunlight is AM1.5G. The sphere is far smaller than the wavelength, and a value for a range is a mean over photon energy. The dip is the lowest clear local minimum from 390 to 750 nm, and its place is only rough.", "The lowest plasmon is taken as the first energy at which ε₁ rises through zero with an ε₂ under 2, or under 5 if that zero is sharp. The strongest peak of energy loss can lie far higher. Over 8 eV ε₁ often grazes zero, so the plasmon can be many eV wide, and another zero could have counted. Its energy hasn't been tested against measurement."], "structure": {"origin_choice": 2, "cell": {"a": 4.667, "c": 10.771}, "sites": [["Sr", "2c", 0.25, 0.25, 0.2407], ["Pd", "2a", 0.75, 0.25, 0], ["Pd", "2c", 0.25, 0.25, 0.6279], ["Sb", "2b", 0.75, 0.25, 0.5], ["Sb", "2c", 0.25, 0.25, 0.8735]], "relaxed_in": "r²SCAN", "starting_structure": "a calculated one from the Materials Project"}, "values": {"unscreened_plasma_energy_of_free_electrons_eV": 4.07, "least_unscreened_plasma_energy_over_polarisations_eV": 2.57, "polarisation_of_plasmon_and_onset": "across c", "lowest_plasmon_eV": 13.43, "interband_onset_eV": null, "reflectance_percent": {"450 nm": 21, "550 nm": 52, "633 nm": 62, "650 nm": 63}, "permittivity_at_633_nm": {"ε1": -6.9, "ε2": 7.9}, "dip_in_reflectance": {"wavelength_nm": 460, "reflectance_percent": 21}, "interband_ε2": {"0.5 eV": 95, "0.75 eV": 43, "1 eV": 30, "1.25 eV": 20, "1.5 eV": 13, "2 eV": 7.2, "3 eV": 6.9, "5 eV": 7.2}, "plasmonic_quality_−ε1/ε2_at_633_nm": 0.87, "colour_CIELAB": {"L*": 76, "a*": 3, "b*": 36, "C*": 36}, "sunlight_absorbed_by_an_opaque_piece_percent": 39, "daylight_through_a_10_nm_film_percent": 57, "width_of_hyperbolic_range_eV": 0.0, "absorption_of_a_small_sphere_in_water_um2_per_um3": {"400 to 700 nm": 30, "700 to 1350 nm": 5.9}, "mean_interband_ε2_from_800_to_2500_nm": 35}, "ground_state": {"method": "r²SCAN", "program": "dft", "energy_above_hull_meV_per_atom": 0, "magnetic_order": "none"}, "notes_on_the_results": {"notes": ["The free electrons' plasma energy is 4.07 eV (4.6 across c and 2.6 along c). The plasmon is given for light polarised across c, where the crystal conducts best. That polarisation's ε₁ first rises through zero at 2.50 eV, but with an ε₂ of 4.1 that is too damped to count as a plasmon. With such a loss a zero counts only if its width is under a fifth of its energy, and this one's width is 0.64 eV. The lowest zero that is sharp, or has little loss, is the plasmon at 13.43 eV.", "Up to 8 eV, the mean ε₂ of the transitions between bands has local peaks of 8.8 at 3.4 eV and 5.8 at 7.3 eV. For light polarised across c, the ε₂ of the transitions between bands is already over 1 at 0.3 eV, the lowest energy that is looked at, so no onset is given. A clear window, in which it stays under 1 just above the plasmon, is looked for only where the plasmon lies under 5 eV.", "At 633 nm, depending on the polarisation, it reflects 63% across c and 60% along c, a contrast of 4 points by the unrounded values.", "Between 0.5 and 5 eV, a small sphere of it in water absorbs with its most prominent peak at 2.34 eV, where its cross-section for each volume is 54 μm² per μm³ and ε is −2.3 + 4.2i for the polarisation that absorbs most. The sphere's plasmon needs ε₁ near −3.5 and a small ε₂.", "From 6.40 eV to 7.38 eV, ε₁ is negative for one polarisation and positive for another, and that is the widest of several such stretches. But to count as hyperbolic it has to be larger in size than ε₂ in both, and no such range is 0.05 eV wide. Within that stretch it comes nearest at 7.27 eV, where ε is −0.85 + 5.5i across c and 0.92 + 6.1i along c."]}, "run_times": {"this_property": ["r²SCAN single point with independent-particle optics (10 atoms, 256 k-points, 96 empty bands): 22 min on 4 vCPUs (AMD EPYC)."]}}